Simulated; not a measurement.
{"formula": "Sc6Co5Al", "space_group": "Immm", "property": "relaxed structure and formation energy", "method": {"name": "r²SCAN", "program": "dft", "known_error": "On magnetic metals in our tests, it missed measured formation enthalpies by 0.08 eV per atom and volumes by 2% on average. Its competing phases and elements may have used any of our builds. Put on one zero, their energies agreed within 0.13 meV per atom in nine of ten, but about one magnetic run in fifty ended in another state."}, "notes": ["A learned potential took the relaxation's first steps, and DFT finished it. No distortion of lower symmetry was looked for, except any that an order of spins or orbitals brings, so the crystal may be unstable against one.", "The hull is built from a list of measured and predicted phases of these elements, in the same method. Most of those were relaxed by a learned potential and then loosely by DFT, which in a few left the potential's cell as it was.", "In our tests the cohesive energies of 22 transition metals missed by 0.4 eV per atom on average, and a compound carries its elements' errors in proportion.", "The states at the Fermi level are averaged over about 0.1 eV.", "A label such as Sc1 counts that element's sites, in the structure's order.", "The formation energy is relative to hcp Sc (ferromagnetic in r²SCAN, unlike the real metal; the moments lower that metal by about 40 meV per Sc atom), ferromagnetic fcc Co (lower in r²SCAN than its usual form) and fcc Al.", "Our list of phases has no other structure of this formula, so none was compared.", "r²SCAN puts the magnetic metals Cr, Fe and Co too low in energy beside many of their compounds, so one that has been made can seem unstable, most of all where that element is among its competing phases. In our tests, the formation energies of CoSb, Co₂P, Zr₂Co, HfCo₂, FeGe, FeSi and Cr₃Si lay about 0.1 to 0.2 eV per atom above measured ones, but those of Pt's alloys with Cr or Fe (CrPt₃, FePt, FePt₃ and Fe₃Pt) lay about as far below.", "r²SCAN can give a metal moments that are too large, or that the real one lacks, and can choose the wrong order."], "values": {"formation_energy_eV_per_atom": -0.318, "energy_above_hull_meV_per_atom": 26, "cohesive_energy_eV_per_atom": 4.6, "band_gap_eV": 0.0, "states_at_fermi_level_per_eV_per_atom": 0.56, "unenhanced_sommerfeld_coefficient_mJ_per_K2_per_mol_of_atoms": 1.31, "density_g_per_cm3": 4.98, "volume_Å3_per_atom": 16.43, "magnetic_order": "ferromagnetic", "kind_of_order_is_decided_in_this_method": true, "net_moment_μB_per_formula_unit": 2.58, "dimensions_of_bonding": 3, "is_polar": false, "nearest_neighbours_Å": {"Sc–Co": 2.71, "Sc–Al": 2.85}, "neighbours": {"Sc1": "6 Co (4 at 2.71 and 2 at 2.77 Å), 2 Al at 2.85 Å and 6 Sc (1 at 2.99, 4 at 3.25 and 1 at 3.46 Å)", "Sc2": "7 Co (3 at 2.74, 1 at 2.75 and 3 at 2.81 Å), 1 Al at 2.87 Å and 6 Sc at 3.08 to 3.34 Å", "Co1": "8 Sc (4 at 2.71 and 4 at 2.81 Å), 4 Co at 3.19 Å and 2 Al at 3.23 Å", "Co2": "8 Sc (2 at 2.71 and 6 at 2.74 Å) and 6 Co (2 at 3.19, 2 at 3.23 and 2 at 3.26 Å)", "Co3": "8 Sc (2 at 2.75, 2 at 2.77 and 4 at 2.81 Å), 2 Al at 3.12 Å and 4 Co (2 at 3.23 and 2 at 3.26 Å)", "Al": "8 Sc (4 at 2.85 and 4 at 2.87 Å) and 6 Co (4 at 3.12 and 2 at 3.23 Å)"}, "lowest_mixture_of_other_formulas": [{"formula": "ScCo", "space_group": "Pm-3m", "share_of_atoms": 0.5, "formation_energy_eV_per_atom": -0.295, "structure_is_from": "the Materials Project"}, {"formula": "Sc3Co2Al", "space_group": "P4/mmm", "share_of_atoms": 0.5, "formation_energy_eV_per_atom": -0.393, "structure_is_from": "Alexandria"}], "energy_above_that_mixture_meV_per_atom": 26}, "structure": {"cell": {"a": 4.519, "b": 6.451, "c": 13.529}, "sites": [["Sc", "4g", 0, 0.2315, 0], ["Sc", "8l", 0, 0.2588, 0.3273], ["Co", "2b", 0, 0.5, 0.5], ["Co", "4i", 0, 0, 0.1668], ["Co", "4j", 0.5, 0, 0.3404], ["Al", "2c", 0.5, 0.5, 0]], "relaxed_in": "r²SCAN", "before_relaxation": {"source": "a calculated one from the Alexandria database", "space_group": "Immm", "cell": {"a": 4.458, "b": 6.398, "c": 13.403}, "sites": [["Sc", "4g", 0, 0.2351, 0], ["Sc", "8l", 0, 0.257, 0.3283], ["Co", "2b", 0, 0.5, 0.5], ["Co", "4i", 0, 0, 0.1676], ["Co", "4j", 0.5, 0, 0.3393], ["Al", "2c", 0.5, 0.5, 0]]}}, "run_times": {"relaxation_and_ground_state": ["The learned potential PET-OMat, first guess at the structure, which DFT may not use (12 atoms): 8 s on 4 vCPUs (AMD EPYC).", "r²SCAN single point (12 atoms, 48 k-points, spin-polarised): 32 s on 4 vCPUs (AMD EPYC).", "r²SCAN single point (12 atoms, 240 k-points, spin-polarised, light settings): 28 s on 16 vCPUs (AMD EPYC).", "r²SCAN relaxation, 4 runs (spin-polarised): from 20 s (12 atoms, 192 k-points, 6 steps) to 70 s (24 atoms, 108 k-points, 5 steps) on 16 vCPUs (AMD EPYC), summing to 2.8 min.", "r²SCAN single point (12 atoms, 240 k-points, light settings): 13 s on 4 vCPUs (AMD EPYC).", "r²SCAN single point, 28 runs (spin-polarised): from 8 s (12 atoms, 288 k-points, light settings) to 57 s (24 atoms, 144 k-points, light settings) on 16 vCPUs (AMD EPYC), summing to 14 min.", "r²SCAN single point with band energies (12 atoms, 576 k-points, bands at 193 k-points, spin-polarised): 32 s on 16 vCPUs (AMD EPYC).", "Together these used 4.7 vCPU-hours."]}}